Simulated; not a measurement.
{"formula": "LiUO2(PO4)", "space_group": "P-1", "property": "refractive index and optical absorption", "method": {"name": "r²SCAN by independent particles, moved to HSE06's gap, without excitons, local fields, phonons or spin–orbit coupling", "program": "dft", "known_error": "In our tests on 54 crystals with direct gaps over 1.2 eV, it missed the refractive index measured below the gap by 3% on average, while Abbe numbers were about a quarter too high, and absorption near the edge was often only half the measured."}, "notes": ["The onsets share the error of HSE06's gap.", "Coordinates of k are in the reciprocal axes of the conventional cell.", "The remaining notes are on the crystal's structure and ground state.", "A crystal with this formula and space group has been made, but this one began from another, predicted structure, and needn't have the same arrangement of atoms.", "Where empty 5f levels set the gap, that in r²SCAN can be far narrower than a hybrid functional's, and we haven't tested it against measurement.", "With spin–orbit coupling a gap in r²SCAN is usually too narrow, so it needn't be nearer the real one than the gap without."], "caution": "Some of these results are doubtful; see the notes after them.", "values": {"refractive_index_at_long_wavelengths": 1.71, "electronic_permittivity": 2.92, "refractive_index_at_589_nm": 1.74, "refractive_index_at_589_nm_by_polarisation": {"at 46° from a": 1.7, "at 45° from a": 1.74, "at 43° from b": 1.77}, "birefringence_at_long_wavelengths": 0.064, "birefringence_at_589_nm": 0.063, "abbe_number": 34, "onset_of_direct_absorption_at_1_per_μm_eV": 4.55, "onset_above_band_gap_eV": 0.33, "onset_of_direct_absorption_at_10_per_μm_eV": 4.79, "direct_absorption_at_589_nm_per_μm": 0, "efficiency_of_an_ideal_solar_cell_0.5_μm_thick_by_direct_absorption_percent": 0.0}, "structure": {"cell": {"a": 5.331, "b": 5.445, "c": 9.39, "alpha": 78.51, "beta": 86.09, "gamma": 83.22}, "sites": [["Li", "2i", 0.002, 0.6242, 0.7443], ["U", "1a", 0, 0, 0], ["U", "1h", 0.5, 0.5, 0.5], ["P", "2i", 0.4852, 0.1133, 0.2371], ["O", "2i", -0.0118, 0.2955, 0.8733], ["O", "2i", 0.1885, 0.6206, 0.5576], ["O", "2i", 0.2581, 0.8087, 0.8319], ["O", "2i", 0.3016, 0.1255, 0.1153], ["O", "2i", 0.3578, 0.3003, 0.3307], ["O", "2i", 0.4766, 0.1528, 0.6725]], "relaxed_in": "r²SCAN", "starting_structure": "a guess, made by putting other elements into another crystal's structure, and relaxing or resizing it with learned potentials"}, "ground_state": {"method": "r²SCAN", "program": "dft", "energy_above_hull_meV_per_atom": 0, "magnetic_order": "none"}, "notes_on_the_results": {"notes": ["Every transition is moved up by 1.86 eV, which makes the least direct gap 4.27 eV, as in HSE06. The band gap in HSE06 is 4.23 eV, and without phonons nothing is absorbed between the two.", "The transition across r²SCAN's least direct gap, at the zone-boundary point k = (0.5, 0.5, 0), is forbidden or nearly so: its Kane energy 2|p|²/m is under 0.01 eV. No transition at that point up to 3.0 eV higher has a mean Kane energy of 1 eV.", "Some polarisation reaches 1 per μm at 4.40 eV, and at 4.65 eV all of them do, a spread of 0.25 eV. The first polarisation lies at 41° from c and the last at 21° from b, 80° apart. In between, the strongest absorption falls back to 1.6 per μm, at 4.52 eV.", "Up to 11 eV, the mean ε₂, smoothed by 0.1 eV, has peaks of 1.9 at 5.1 eV, 1.2 at 6.9 eV, 1.8 at 8.3 eV and 2.2 at 9.7 eV.", "With an empty 5f shell, the real absorption can begin far under HSE06's gap. UO₃'s begins about 1 eV under it (Wei et al., Chem. Sci. 16, 6744, 2025), and uranyl salts absorb from 2.5 eV (Skrodzki et al., Sci. Rep. 8, 11629, 2018), though our HSE06 gives UO₂F₂ a gap of 5.0 eV. If p, d or f levels of uranium form a band edge, spin–orbit coupling mixes them, which can brighten a weak or forbidden transition, though not one that parity forbids, and can shrink the spread between polarisations. r²SCAN misplaces the f levels of uranium, so the transitions from or to them are unreliable.", "Spin–orbit coupling, which is left out, narrows the least direct gap by 0.23 eV, and may move the onsets by as much.", "A uranyl group also absorbs light from about 2.5 eV (Skrodzki et al., 2018, Sci. Rep. 8, 11629), by an excitation within the group, which a band gap leaves out."]}, "run_times": {"this_property": ["HSE06 single point with band energies (18 atoms, 40 k-points, bands at 4 k-points): 3.7 min on 16 vCPUs (Intel Xeon).", "r²SCAN single point with independent-particle optics (18 atoms, 72 k-points, 138 bands, k·p interpolation between the k-points): 46 s on 16 vCPUs (Intel Xeon).", "r²SCAN single point with independent-particle optics (18 atoms, 72 k-points, 1 k-point for the optics, 51 empty bands): 23 s on 16 vCPUs (Intel Xeon).", "Together these used 77 vCPU-minutes."]}}